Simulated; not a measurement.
{"formula": "Bi2O3", "space_group": "P2_1/c", "property": "an insulator's gap by self-consistent GW, with excitons in the screening", "method": {"name": "QSGW with the vertex, starting from the crystal as relaxed in r²SCAN", "program": "VASP 6.6.1; our DFT code", "as_run": ["QSGW with the vertex, by VASP on top of our DFT code's G₀W₀, on the structure that r²SCAN relaxed in our DFT code, without spin–orbit coupling or phonons. Starting from HSE06, the levels and orbitals are iterated in both G and the screening, first plainly and then with the attraction between electrons and holes in the screening."], "by_quantity": ["band gap, least direct gap: QSGW with the vertex"], "in_general": "Quasiparticle self-consistent GW, with a vertex that adds the attraction between electrons and holes to its screening, and so removes most of plain QSGW's excess. A like method missed measured gaps by 0.3 eV on average over 101 crystals (Großmann and colleagues, 2025). Spin–orbit coupling and phonons, which both narrow gaps, are left out. Our DFT code calculates the first step and VASP the further cycles. Our own scripts extrapolate the first step in plane waves and k-points, add the cycles' change, corrected for their coarse mesh, and interpolate onto denser bands.", "caveats": ["The vertex's step is from 4 k-points, with 56 filled bands and 44 empty ones. The numerical error is about ±0.24 eV, its largest part from the vertex's bands and cycles."]}, "notes": ["QSGW with the vertex, by VASP on top of our DFT code's G₀W₀, on the structure that r²SCAN relaxed in our DFT code, without spin–orbit coupling or phonons. Starting from HSE06, the levels and orbitals are iterated in both G and the screening, first plainly and then with the attraction between electrons and holes in the screening.", "The attraction between electrons and holes makes the electrons screen more strongly, and that is what narrows the gap.", "Spin–orbit coupling on Bi can narrow the gap by tenths of an eV or more where its p or d states form a band edge, above all a degenerate one."], "structure": {"cell": {"a": 5.87, "b": 8.222, "c": 7.514, "beta": 112.94}, "sites": [["Bi", "4e", 0.0239, 0.1821, 0.3623], ["Bi", "4e", 0.4589, 0.5419, 0.723], ["O", "4e", 0.232, 0.5288, 0.9911], ["O", "4e", 0.2652, 0.5478, 0.3731], ["O", "4e", 0.277, 0.1963, 0.2084]], "relaxed_in": "r²SCAN", "starting_structure": "a measured one from the Crystallography Open Database"}, "values": {"band_gap_by_QSGW_with_the_vertex_in_eV": 4.09, "least_direct_gap_by_QSGW_with_the_vertex_in_eV": 4.28}, "notes_on_the_results": {"notes": ["Band gap by QSGW with the vertex: 4.09 eV, indirect, from a point near k = (0.14, 0, −0.53) to Γ. The least direct gap is 4.28 eV, at a point near k = (0.26, 0, 0.28). Here k is in the reciprocal axes of the conventional cell.", "Between the two edge states HSE06 gives a gap of 3.36 eV, one step of GW from it gives 3.87, QSGW gives 4.40 and QSGW with the vertex gives 4.09."], "on_the_method": {"uncertainty_of_the_calculation": {"band gap": "0.24 eV"}}}, "run_times": {"this_calculation": ["Our DFT code, G₀W₀@HSE06 quasiparticle energies with their ground state, 2 runs (20 atoms, 854 bands, 100 eV screening cutoff): 5.2 min (8 k-points) and 12 min (20 k-points) on 16 vCPUs (AMD EPYC).", "Our DFT code, G₀W₀@r²SCAN quasiparticle energies with their ground state, 2 runs (20 atoms, 2 k-points): 47 s (854 bands, 100 eV screening cutoff) and 1.8 min (944 bands, 105 eV screening cutoff) on 4 vCPUs (AMD EPYC).", "Our DFT code, G₀W₀@r²SCAN quasiparticle energies with their ground state, 2 runs (20 atoms, 2 k-points): 1.9 min (1,735 bands, 165 eV screening cutoff) and 7.3 min (3,307 bands, 260 eV screening cutoff) on 16 vCPUs (AMD EPYC).", "Our DFT code, r²SCAN single point with band energies, 2 runs (20 atoms, 36 k-points): 9 s (bands at 3 k-points) and 10 s (bands at 8 k-points) on 4 vCPUs (AMD EPYC)."]}}